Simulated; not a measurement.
{"formula": "La3Ag2Zn2", "space_group": "Immm", "property": "optical response and colour of a metal", "method": {"name": "r²SCAN", "program": "dft", "known_error": "In our tests on 21 metals, its reflectance near 633 nm missed the measured one by 4 percentage points in the median, but by 19 to 28 in copper, TiN and AuAl₂, and in an earlier test by 38 in VN."}, "notes": ["The spectrum is that of independent particles, without local fields or spin–orbit coupling. The free electrons' damping isn't calculated, but taken as 0.1 eV. The transitions between bands are smeared by 0.1 eV, and their lifetimes, which would smooth peaks and dips, are left out.", "A reflectance is a flat surface's at normal incidence, and the colour is that of its mirror reflection in daylight. They and ε are means over polarisations. The film is free-standing and has that mean ε, and the sunlight is AM1.5G. The sphere is far smaller than the wavelength, and a value for a range is a mean over photon energy.", "r²SCAN puts the filled d bands of Ag too high, so any transitions from them begin too low, in a true metal by some tenths of an eV. r²SCAN misplaces the f levels of La, so the transitions from or to them are unreliable.", "The lowest plasmon is taken as the first energy at which ε₁ rises through zero with an ε₂ under 2, or under 5 if that zero is sharp. The strongest peak of energy loss can lie far higher. Over 8 eV ε₁ often grazes zero, so the plasmon can be many eV wide, and another zero could have counted. Its energy hasn't been tested against measurement."], "structure": {"cell": {"a": 3.75, "b": 4.751, "c": 20.348}, "sites": [["La", "2a", 0, 0, 0], ["La", "4j", 0.5, 0, 0.3134], ["Ag", "4j", 0.5, 0, 0.134], ["Zn", "4i", 0, 0, 0.4371]], "relaxed_in": "r²SCAN", "starting_structure": "a calculated one from the Alexandria database"}, "values": {"unscreened_plasma_energy_of_free_electrons_eV": 2.8, "least_unscreened_plasma_energy_over_polarisations_eV": 2.35, "polarisation_of_plasmon_and_onset": "along a", "lowest_plasmon_eV": 11.04, "interband_onset_eV": null, "reflectance_percent": {"450 nm": 54, "550 nm": 64, "633 nm": 71, "650 nm": 71}, "permittivity_at_633_nm": {"ε1": -13, "ε2": 14}, "interband_ε2": {"0.5 eV": 90, "0.75 eV": 66, "1 eV": 48, "1.25 eV": 36, "1.5 eV": 29, "2 eV": 13, "3 eV": 6.7, "5 eV": 4.9}, "plasmonic_quality_−ε1/ε2_at_633_nm": 0.94, "colour_CIELAB": {"L*": 84, "a*": 2, "b*": 10, "C*": 10}, "sunlight_absorbed_by_an_opaque_piece_percent": 34, "daylight_through_a_10_nm_film_percent": 35, "width_of_hyperbolic_range_eV": 0.0, "absorption_of_a_small_sphere_in_water_um2_per_um3": {"400 to 700 nm": 28, "700 to 1350 nm": 4.1}, "mean_interband_ε2_from_800_to_2500_nm": 51}, "ground_state": {"method": "r²SCAN", "program": "dft", "energy_above_hull_meV_per_atom": 23, "magnetic_order": "none"}, "notes_on_the_results": {"notes": ["The free electrons' plasma energy is 2.80 eV (3.4 along a, 2.6 along b and 2.4 along c). The plasmon is given for light polarised along a, where the crystal conducts best. With the transitions between bands, the lowest plasmon lies at 11.04 eV, where that polarisation's ε₁ rises through zero and ε₂, with the free electrons' part, is 0.67.", "Up to 8 eV, the mean ε₂ of the transitions between bands has a local peak of 6.1 at 5.9 eV. For light polarised along a, the ε₂ of the transitions between bands is already over 1 at 0.3 eV, the lowest energy that is looked at, so no onset is given. A clear window, in which it stays under 1 just above the plasmon, is looked for only where the plasmon lies under 5 eV.", "At 633 nm, depending on the polarisation, it reflects 72% along a, 69% along b and 71% along c, a contrast of 3 points.", "The absorption of a small sphere of it in water has no strong, clear peak between 0.5 and 5 eV, but rises to 76 μm² per μm³ by 5 eV. The sphere's plasmon needs ε₁ near −3.5 and a small ε₂.", "From 3.54 eV to 5.86 eV, ε₁ is negative for one polarisation and positive for another, and that is the widest of several such stretches. But to count as hyperbolic it has to be larger in size than ε₂ in both, and no such range is 0.05 eV wide. Within that stretch it comes nearest at 4.56 eV, where ε is −3.1 + 4.6i along a, 0.66 + 6.7i along b and 1.3 + 4.3i along c."]}, "run_times": {"this_property": ["r²SCAN single point with independent-particle optics (7 atoms, 400 k-points, 136 bands, k·p interpolation between the k-points): 2.0 min on 4 vCPUs (AMD EPYC)."]}}